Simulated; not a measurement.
{"material": "amorphous Mg₀.₆Si₀.₄O₁.₀₂N₀.₂₅ on GaN", "family": "amorphous insulators on GaN and silicon carbide", "design": {"channel": "GaN", "host": "Mg", "guest": "Si", "share": 0.4, "nitrogen": 0.2}, "what": "one periodic stack of amorphous Mg₀.₆Si₀.₄O₁.₀₂N₀.₂₅ and GaN(0001), with two interfaces", "formula": "Ga120Mg36H18N138O66Si24", "method": "Quenched from the melt with the learned potential PET-MAD, and partly relaxed in r²SCAN with the channel's inner planes held. The barriers use this stack's line-up, HSE06 edges for the channel, and dielectric-dependent PBE0 edges for the vibrating glass. The channel is two mirrored halves, whose backs are capped with hydrogen and face each other across a gap.", "check_against_measurements": {"summary": "Barriers for holes were compared with 18 photoemission values from three groups, mostly of simple oxides on GaN. A change of insulator within one group's values was 0.63 eV off, against 1.03 eV for predicting no change, but among the metal oxides alone it was hardly better than predicting no change. Barriers for electrons failed the same check (1.6 eV off, no better than no change), and oxynitrides, the interface's own dipole and the other properties are unchecked.", "properties": {"barrier for holes": {"bar": "missed, with an error in a change of 0.63 eV, where 0.5 was allowed and predicting no change gives 1.03", "least_change_taken_as_resolved": "0.65 eV"}}, "failed": {"barrier for electrons": "an error in a change of 1.63 eV, against a bar of 0.50 and 1.60 for predicting no change"}}, "known_limit": "Against 12 measured cases on GaN and SiC, ten of this method's conduction edges were within about 0.8 eV, as often high as low. MgO's was about 3 eV too low, and that of an oxide of Al and Ti 1.5 eV too high. So a change in the barrier for electrons between insulators was no better than predicting none.", "caveats": ["By our own rule, a cell is partly crystallised if its cations' strongest Bragg peak is over half a perfect crystal's. Glassy ones have 0.15 to 0.4 of it, and some lie between.", "The hybrid's gaps of these glasses can miss those of real films by about 2 eV either way. Silica's is 9.9 eV against a measured 8.9 (Afanas'ev and Stesmans, 2000), and MgO's barriers on GaN are 2.3 eV for holes and 0.1 for electrons, against a measured 1.2 and 2.8 (Supardan and colleagues, 2019)."], "why_null": "On GaN, this method put the conduction edge about 3 eV too low for MgO, and 1.5 eV too high for an oxide of Al and Ti, so it gives no barrier for electrons for insulators like those.", "against_photoemission": "This very pair wasn't compared. In the check's MgO on GaN, the insulator's conduction edge over the channel's valence edge is 2.91 eV below one group's measured value, and the barrier for holes is 1.12 eV above one group's measured value. Nitrogen moves the valence edge, and this design may miss by another amount.", "quench_ps": 13.8, "partly_crystallised": false, "strongest_bragg_peak_of_the_cations": 0.137, "barriers_ev": {"electrons": null, "holes": 0.164}, "r2scan_gap_at_one_k_point_ev": 0.893, "largest_force_left_ev_angstrom": 0.112, "structure_from_learned_potential": {"lattice_angstrom": [[9.567, 5.524, 0.0], [-9.567, 5.524, 0.0], [0.0, 0.0, 47.269]], "sites_fractional": [["Ga", 0.0055, 0.5094, 0.5948], ["Ga", 0.176, 0.8382, 0.5926], ["Ga", 0.0017, 0.0015, 0.5892], ["Ga", 0.1659, 0.3306, 0.5929], ["Ga", 0.3311, 0.661, 0.5955], ["Ga", 0.3366, 0.1664, 0.5918], ["Ga", 0.4948, 0.495, 0.5938], ["Ga", 0.6675, 0.8319, 0.5919], ["Ga", 0.5055, 0.0041, 0.5912], ["Ga", 0.6669, 0.3398, 0.5982], ["Ga", 0.8352, 0.6696, 0.5912], ["Ga", 0.8362, 0.1714, 0.5892], ["N", 0.173, 0.6715, 0.58], ["N", 0.3383, 0.0023, 0.5785], ["N", 0.1698, 0.1653, 0.5788], ["N", 0.3305, 0.4985, 0.5795], ["N", 0.4997, 0.8314, 0.5815], ["N", 0.5028, 0.3333, 0.5803], ["N", 0.6648, 0.664, 0.5796], ["N", 0.8325, 0.9992, 0.5783], ["N", 0.6694, 0.174, 0.58], ["N", 0.8347, 0.5018, 0.5811], ["N", 0.0066, 0.8357, 0.5798], ["N", 0.0032, 0.3413, 0.5796], ["Ga", 0.1678, 0.6668, 0.5387], ["Ga", 0.3335, 0.0003, 0.5376], ["Ga", 0.168, 0.1676, 0.5376], ["Ga", 0.3331, 0.5003, 0.5386], ["Ga", 0.499, 0.832, 0.5388], ["Ga", 0.5017, 0.3339, 0.5389], ["Ga", 0.6656, 0.6654, 0.5382], ["Ga", 0.8326, 0.9995, 0.5372], ["Ga", 0.6666, 0.1688, 0.5385], ["Ga", 0.8331, 0.4987, 0.5393], ["Ga", 0.0013, 0.8331, 0.5378], ["Ga", 0.0015, 0.3359, 0.5383], ["N", 0.0, 0.5, 0.5251], ["N", 0.1667, 0.8333, 0.5251], ["N", 0.0, 0.0, 0.5251], ["N", 0.1667, 0.3333, 0.5251], ["N", 0.3333, 0.6667, 0.5251], ["N", 0.3333, 0.1667, 0.5251], ["N", 0.5, 0.5, 0.5251], ["N", 0.6667, 0.8333, 0.5251], ["N", 0.5, 0.0, 0.5251], ["N", 0.6667, 0.3333, 0.5251], ["N", 0.8333, 0.6667, 0.5251], ["N", 0.8333, 0.1667, 0.5251], ["Ga", 0.0, 0.5, 0.4837], ["Ga", 0.1667, 0.8333, 0.4837], ["Ga", 0.0, 0.0, 0.4837], ["Ga", 0.1667, 0.3333, 0.4837], ["Ga", 0.3333, 0.6667, 0.4837], ["Ga", 0.3333, 0.1667, 0.4837], ["Ga", 0.5, 0.5, 0.4837], ["Ga", 0.6667, 0.8333, 0.4837], ["Ga", 0.5, 0.0, 0.4837], ["Ga", 0.6667, 0.3333, 0.4837], ["Ga", 0.8333, 0.6667, 0.4837], ["Ga", 0.8333, 0.1667, 0.4837], ["N", 0.1667, 0.6667, 0.4701], ["N", 0.3333, 1.0, 0.4701], ["N", 0.1667, 0.1667, 0.4701], ["N", 0.3333, 0.5, 0.4701], ["N", 0.5, 0.8333, 0.4701], ["N", 0.5, 0.3333, 0.4701], ["N", 0.6667, 0.6667, 0.4701], ["N", 0.8333, 1.0, 0.4701], ["N", 0.6667, 0.1667, 0.4701], ["N", 0.8333, 0.5, 0.4701], ["N", 0.0, 0.8333, 0.4701], ["N", 1.0, 0.3333, 0.4701], ["Ga", 0.1667, 0.6667, 0.4287], ["Ga", 0.3333, 1.0, 0.4287], ["Ga", 0.1667, 0.1667, 0.4287], ["Ga", 0.3333, 0.5, 0.4287], ["Ga", 0.5, 0.8333, 0.4287], ["Ga", 0.5, 0.3333, 0.4287], ["Ga", 0.6667, 0.6667, 0.4287], ["Ga", 0.8333, 1.0, 0.4287], ["Ga", 0.6667, 0.1667, 0.4287], ["Ga", 0.8333, 0.5, 0.4287], ["Ga", 0.0, 0.8333, 0.4287], ["Ga", 1.0, 0.3333, 0.4287], ["N", 0.0, 0.5, 0.4152], ["N", 0.1667, 0.8333, 0.4152], ["N", 0.0, 0.0, 0.4152], ["N", 0.1667, 0.3333, 0.4152], ["N", 0.3333, 0.6667, 0.4152], ["N", 0.3333, 0.1667, 0.4152], ["N", 0.5, 0.5, 0.4152], ["N", 0.6667, 0.8333, 0.4152], ["N", 0.5, 0.0, 0.4152], ["N", 0.6667, 0.3333, 0.4152], ["N", 0.8333, 0.6667, 0.4152], ["N", 0.8333, 0.1667, 0.4152], ["Ga", 0.0, 0.5, 0.3738], ["Ga", 0.1667, 0.8333, 0.3738], ["Ga", 0.0, 0.0, 0.3738], ["Ga", 0.1667, 0.3333, 0.3738], ["Ga", 0.3333, 0.6667, 0.3738], ["Ga", 0.3333, 0.1667, 0.3738], ["Ga", 0.5, 0.5, 0.3738], ["Ga", 0.6667, 0.8333, 0.3738], ["Ga", 0.5, 0.0, 0.3738], ["Ga", 0.6667, 0.3333, 0.3738], ["Ga", 0.8333, 0.6667, 0.3738], ["Ga", 0.8333, 0.1667, 0.3738], ["N", 0.1667, 0.6667, 0.3602], ["N", 0.3333, 1.0, 0.3602], ["N", 0.1667, 0.1667, 0.3602], ["N", 0.3333, 0.5, 0.3602], ["N", 0.5, 0.8333, 0.3602], ["N", 0.5, 0.3333, 0.3602], ["N", 0.6667, 0.6667, 0.3602], ["N", 0.8333, 1.0, 0.3602], ["N", 0.6667, 0.1667, 0.3602], ["N", 0.8333, 0.5, 0.3602], ["N", 0.0, 0.8333, 0.3602], ["N", 1.0, 0.3333, 0.3602], ["H", 0.3333, 1.0, 0.3387], ["H", 0.1667, 0.1667, 0.3387], ["H", 0.3333, 0.5, 0.3387], ["H", 0.5, 0.8333, 0.3387], ["H", 0.6667, 0.6667, 0.3387], ["H", 0.6667, 0.1667, 0.3387], ["H", 0.8333, 0.5, 0.3387], ["H", 0.0, 0.8333, 0.3387], ["H", 1.0, 0.3333, 0.3387], ["Ga", 0.0074, 0.5083, 0.9956], ["Ga", 0.1619, 0.83, 0.9993], ["Ga", 0.9972, 0.9963, 0.9997], ["Ga", 0.1638, 0.3286, 0.0078], ["Ga", 0.333, 0.6562, 0.001], ["Ga", 0.3397, 0.1677, 0.002], ["Ga", 0.4987, 0.4935, 0.997], ["Ga", 0.6648, 0.8298, 0.0074], ["Ga", 0.4971, 0.9938, 0.0012], ["Ga", 0.6673, 0.3295, 0.9988], ["Ga", 0.828, 0.6675, 0.9959], ["Ga", 0.8294, 0.1657, 0.9971], ["N", 0.1705, 0.6671, 0.0132], ["N", 0.3294, 0.9958, 0.0134], ["N", 0.1664, 0.1621, 0.0139], ["N", 0.3347, 0.49, 0.0148], ["N", 0.4967, 0.8261, 0.0153], ["N", 0.5038, 0.3348, 0.0143], ["N", 0.6599, 0.6598, 0.0132], ["N", 0.8319, 0.0009, 0.0128], ["N", 0.6664, 0.1625, 0.0139], ["N", 0.8362, 0.5028, 0.0109], ["N", 0.9949, 0.8301, 0.0133], ["N", 0.9972, 0.3332, 0.0119], ["Ga", 0.1663, 0.6665, 0.0544], ["Ga", 0.3323, 0.9986, 0.0549], ["Ga", 0.167, 0.1645, 0.0559], ["Ga", 0.336, 0.5004, 0.056], ["Ga", 0.4985, 0.8328, 0.0563], ["Ga", 0.5015, 0.3344, 0.055], ["Ga", 0.6663, 0.6633, 0.0551], ["Ga", 0.8349, 0.0024, 0.0553], ["Ga", 0.6669, 0.1669, 0.0547], ["Ga", 0.834, 0.5009, 0.0531], ["Ga", 0.9989, 0.8318, 0.0543], ["Ga", 0.9972, 0.3342, 0.0548], ["N", 0.0, 0.5, 0.0685], ["N", 0.1667, 0.8333, 0.0685], ["N", 0.0, 0.0, 0.0685], ["N", 0.1667, 0.3333, 0.0685], ["N", 0.3333, 0.6667, 0.0685], ["N", 0.3333, 0.1667, 0.0685], ["N", 0.5, 0.5, 0.0685], ["N", 0.6667, 0.8333, 0.0685], ["N", 0.5, 0.0, 0.0685], ["N", 0.6667, 0.3333, 0.0685], ["N", 0.8333, 0.6667, 0.0685], ["N", 0.8333, 0.1667, 0.0685], ["Ga", 0.0, 0.5, 0.1099], ["Ga", 0.1667, 0.8333, 0.1099], ["Ga", 0.0, 0.0, 0.1099], ["Ga", 0.1667, 0.3333, 0.1099], ["Ga", 0.3333, 0.6667, 0.1099], ["Ga", 0.3333, 0.1667, 0.1099], ["Ga", 0.5, 0.5, 0.1099], ["Ga", 0.6667, 0.8333, 0.1099], ["Ga", 0.5, 0.0, 0.1099], ["Ga", 0.6667, 0.3333, 0.1099], ["Ga", 0.8333, 0.6667, 0.1099], ["Ga", 0.8333, 0.1667, 0.1099], ["N", 0.1667, 0.6667, 0.1234], ["N", 0.3333, 1.0, 0.1234], ["N", 0.1667, 0.1667, 0.1234], ["N", 0.3333, 0.5, 0.1234], ["N", 0.5, 0.8333, 0.1234], ["N", 0.5, 0.3333, 0.1234], ["N", 0.6667, 0.6667, 0.1234], ["N", 0.8333, 1.0, 0.1234], ["N", 0.6667, 0.1667, 0.1234], ["N", 0.8333, 0.5, 0.1234], ["N", 0.0, 0.8333, 0.1234], ["N", 1.0, 0.3333, 0.1234], ["Ga", 0.1667, 0.6667, 0.1648], ["Ga", 0.3333, 1.0, 0.1648], ["Ga", 0.1667, 0.1667, 0.1648], ["Ga", 0.3333, 0.5, 0.1648], ["Ga", 0.5, 0.8333, 0.1648], ["Ga", 0.5, 0.3333, 0.1648], ["Ga", 0.6667, 0.6667, 0.1648], ["Ga", 0.8333, 1.0, 0.1648], ["Ga", 0.6667, 0.1667, 0.1648], ["Ga", 0.8333, 0.5, 0.1648], ["Ga", 0.0, 0.8333, 0.1648], ["Ga", 1.0, 0.3333, 0.1648], ["N", 0.0, 0.5, 0.1784], ["N", 0.1667, 0.8333, 0.1784], ["N", 0.0, 0.0, 0.1784], ["N", 0.1667, 0.3333, 0.1784], ["N", 0.3333, 0.6667, 0.1784], ["N", 0.3333, 0.1667, 0.1784], ["N", 0.5, 0.5, 0.1784], ["N", 0.6667, 0.8333, 0.1784], ["N", 0.5, 0.0, 0.1784], ["N", 0.6667, 0.3333, 0.1784], ["N", 0.8333, 0.6667, 0.1784], ["N", 0.8333, 0.1667, 0.1784], ["Ga", 0.0, 0.5, 0.2198], ["Ga", 0.1667, 0.8333, 0.2198], ["Ga", 0.0, 0.0, 0.2198], ["Ga", 0.1667, 0.3333, 0.2198], ["Ga", 0.3333, 0.6667, 0.2198], ["Ga", 0.3333, 0.1667, 0.2198], ["Ga", 0.5, 0.5, 0.2198], ["Ga", 0.6667, 0.8333, 0.2198], ["Ga", 0.5, 0.0, 0.2198], ["Ga", 0.6667, 0.3333, 0.2198], ["Ga", 0.8333, 0.6667, 0.2198], ["Ga", 0.8333, 0.1667, 0.2198], ["N", 0.1667, 0.6667, 0.2333], ["N", 0.3333, 1.0, 0.2333], ["N", 0.1667, 0.1667, 0.2333], ["N", 0.3333, 0.5, 0.2333], ["N", 0.5, 0.8333, 0.2333], ["N", 0.5, 0.3333, 0.2333], ["N", 0.6667, 0.6667, 0.2333], ["N", 0.8333, 1.0, 0.2333], ["N", 0.6667, 0.1667, 0.2333], ["N", 0.8333, 0.5, 0.2333], ["N", 0.0, 0.8333, 0.2333], ["N", 1.0, 0.3333, 0.2333], ["H", 0.3333, 1.0, 0.2549], ["H", 0.1667, 0.1667, 0.2549], ["H", 0.3333, 0.5, 0.2549], ["H", 0.5, 0.8333, 0.2549], ["H", 0.6667, 0.6667, 0.2549], ["H", 0.6667, 0.1667, 0.2549], ["H", 0.8333, 0.5, 0.2549], ["H", 0.0, 0.8333, 0.2549], ["H", 1.0, 0.3333, 0.2549], ["Mg", 0.8455, 0.3672, 0.9425], ["N", 0.2557, 0.7321, 0.9216], ["O", 0.1931, 0.4638, 0.8959], ["O", 0.3845, 0.0134, 0.6781], ["Si", 0.0899, 0.5812, 0.7929], ["Mg", 0.1963, 0.7104, 0.6536], ["O", 0.0186, 0.9725, 0.8593], ["O", 0.4752, 0.2445, 0.785], ["Mg", 0.3289, 0.6559, 0.8893], ["O", 0.2646, 0.0013, 0.8747], ["Mg", 0.0603, 0.0637, 0.8206], ["O", 0.4039, 0.4971, 0.8498], ["Mg", 0.7731, 0.1836, 0.8828], ["O", 0.6701, 0.8658, 0.868], ["O", 0.0856, 0.8358, 0.6934], ["O", 0.7711, 0.3357, 0.9041], ["Si", 0.8263, 0.0454, 0.7879], ["O", 0.9913, 0.5511, 0.7217], ["O", 0.8461, 0.8418, 0.6766], ["O", 0.8261, 0.1765, 0.9575], ["Mg", 0.0246, 0.7308, 0.734], ["Si", 0.5111, 0.3161, 0.9475], ["Mg", 0.5504, 0.9389, 0.852], ["Mg", 0.8256, 0.8246, 0.8733], ["Si", 0.5268, 0.0766, 0.7035], ["O", 0.2259, 0.3142, 0.7582], ["Si", 0.3357, 0.3243, 0.8515], ["N", 0.77, 0.4099, 0.7994], ["O", 0.4827, 0.2835, 0.9144], ["O", 0.2133, 0.5193, 0.7322], ["O", 0.5214, 0.4686, 0.9573], ["O", 0.4946, 0.9586, 0.9641], ["O", 0.7899, 0.9014, 0.9167], ["N", 0.6633, 0.2229, 0.688], ["O", 0.322, 0.6409, 0.6355], ["Mg", 0.2471, 0.0087, 0.7123], ["O", 0.7608, 0.2967, 0.7511], ["O", 0.3581, 0.6173, 0.965], ["Mg", 0.3949, 0.0587, 0.7658], ["O", 0.0386, 0.4314, 0.6826], ["Si", 0.3789, 0.8314, 0.7965], ["O", 0.8737, 0.7734, 0.7246], ["O", 0.2329, 0.8732, 0.6319], ["N", 0.5957, 0.0038, 0.9053], ["N", 0.0256, 0.4176, 0.7778], ["Si", 0.84, 0.3219, 0.7817], ["Mg", 0.5828, 0.2524, 0.8224], ["O", 0.617, 0.1465, 0.8531], ["N", 0.2764, 0.9009, 0.806], ["Si", 0.1196, 0.5454, 0.7074], ["Si", 0.98, 0.1545, 0.6417], ["Mg", 0.3615, 0.919, 0.899], ["O", 0.4686, 0.5419, 0.7877], ["O", 0.4464, 0.1218, 0.7263], ["N", 0.0347, 0.5224, 0.9556], ["O", 0.5752, 0.5108, 0.7398], ["O", 0.7941, 0.1697, 0.7976], ["Mg", 0.8631, 0.5455, 0.6498], ["O", 0.4907, 0.8224, 0.8173], ["Si", 0.067, 0.2042, 0.7013], ["Si", 0.366, 0.0192, 0.644], ["N", 0.6894, 0.3525, 0.6378], ["Mg", 0.41, 0.6191, 0.819], ["N", 0.9998, 0.2569, 0.7276], ["N", 0.5554, 0.9433, 0.7123], ["O", 0.2242, 0.3242, 0.6877], ["Si", 0.1361, 0.8663, 0.7843], ["O", 0.9513, 0.1471, 0.6749], ["Mg", 0.6485, 0.6456, 0.9306], ["Mg", 0.6282, 0.1126, 0.9426], ["Mg", 0.8344, 0.5366, 0.8943], ["O", 0.9563, 0.2004, 0.8941], ["O", 0.5097, 0.0318, 0.6308], ["Mg", 0.8564, 0.3214, 0.7141], ["O", 0.5094, 0.6168, 0.6903], ["N", 0.0776, 0.0587, 0.7094], ["O", 0.4755, 0.3265, 0.6805], ["Mg", 0.1702, 0.4506, 0.6542], ["Si", 0.15, 0.0505, 0.8813], ["N", 0.7838, 0.6597, 0.8282], ["Mg", 0.6978, 0.1739, 0.6485], ["Si", 0.6302, 0.351, 0.6727], ["N", 0.1367, 0.282, 0.6314], ["O", 0.1186, 0.8103, 0.9609], ["O", 0.0736, 0.6947, 0.7728], ["O", 0.2599, 0.6485, 0.7976], ["Si", 0.8375, 0.5351, 0.8257], ["O", 0.2486, 0.2466, 0.8226], ["N", 0.1822, 0.9564, 0.7536], ["O", 0.8418, 0.154, 0.6286], ["Si", 0.8334, 0.7884, 0.8036], ["Mg", 0.9182, 0.0929, 0.9338], ["Mg", 0.4295, 0.7232, 0.7086], ["O", 0.2481, 0.6801, 0.6913], ["O", 0.7371, 0.7141, 0.775], ["Mg", 0.4996, 0.6457, 0.6501], ["Mg", 0.3568, 0.3314, 0.7879], ["Mg", 0.6981, 0.639, 0.705], ["O", 0.9929, 0.1162, 0.7848], ["O", 0.8003, 0.7061, 0.9598], ["Mg", 0.5838, 0.2663, 0.8822], ["N", 0.4574, 0.9119, 0.7667], ["O", 0.486, 0.3223, 0.8517], ["Mg", 0.331, 0.3019, 0.6521], ["Mg", 0.6378, 0.3732, 0.7625], ["O", 0.1412, 0.2823, 0.9333], ["O", 0.7439, 0.5109, 0.6836], ["O", 0.7397, 0.9838, 0.7586], ["O", 0.5204, 0.7251, 0.9142], ["Si", 0.1151, 0.3701, 0.7513], ["O", 0.9573, 0.9928, 0.6306], ["Si", 0.5797, 0.6279, 0.763], ["N", 0.6476, 0.3014, 0.9596], ["O", 0.7185, 0.63, 0.892], ["Mg", 0.1911, 0.1408, 0.9427], ["O", 0.337, 0.1424, 0.6321], ["O", 0.0316, 0.5602, 0.6327], ["O", 0.6809, 0.8103, 0.6324], ["O", 0.4621, 0.4767, 0.6314], ["O", 0.0139, 0.5925, 0.8227], ["N", 0.2176, 0.234, 0.8786], ["O", 0.0944, 0.0046, 0.9131], ["Mg", 0.2229, 0.8537, 0.8466], ["Mg", 0.0906, 0.0844, 0.7539], ["O", 0.3524, 0.8086, 0.8649], ["Si", 0.8325, 0.8348, 0.643], ["O", 0.5421, 0.7352, 0.745], ["Mg", 0.4103, 0.4231, 0.7082], ["Mg", 0.6195, 0.5371, 0.857], ["Mg", 0.9685, 0.8417, 0.9392], ["Si", 0.9736, 0.8871, 0.7011], ["Si", 0.1032, 0.6853, 0.9379], ["Si", 0.5794, 0.9091, 0.7467], ["Si", 0.1257, 0.297, 0.8984], ["Mg", 0.4297, 0.7879, 0.9439], ["O", 0.0091, 0.0205, 0.9617], ["O", 0.7735, 0.4571, 0.8558], ["O", 0.984, 0.6826, 0.9164], ["N", 0.0082, 0.8777, 0.8004], ["O", 0.8569, 0.7108, 0.6309], ["O", 0.7933, 0.9166, 0.8105], ["Mg", 0.1985, 0.4976, 0.9399], ["O", 0.3591, 0.1955, 0.963], ["Si", 0.6444, 0.8807, 0.9019]]}, "structure_after_r2scan": {"lattice_angstrom": [[9.567, 5.524, 0.0], [-9.567, 5.524, 0.0], [0.0, 0.0, 47.269]], "sites_fractional": [["Ga", 0.0019, 0.511, 0.5943], ["Ga", 0.1735, 0.8326, 0.5947], ["Ga", 0.0013, 0.0017, 0.5903], ["Ga", 0.165, 0.3306, 0.5933], ["Ga", 0.3304, 0.6606, 0.5957], ["Ga", 0.334, 0.1633, 0.5925], ["Ga", 0.4922, 0.4939, 0.5952], ["Ga", 0.6658, 0.8323, 0.5921], ["Ga", 0.5046, 0.0043, 0.592], ["Ga", 0.6656, 0.3414, 0.5989], ["Ga", 0.8346, 0.6702, 0.5921], ["Ga", 0.8349, 0.1717, 0.5897], ["N", 0.1735, 0.6707, 0.5796], ["N", 0.3357, 0.9994, 0.5791], ["N", 0.1685, 0.1643, 0.5789], ["N", 0.3301, 0.498, 0.5797], ["N", 0.4988, 0.832, 0.5814], ["N", 0.4994, 0.3322, 0.581], ["N", 0.663, 0.6636, 0.5802], ["N", 0.8324, 0.9994, 0.5787], ["N", 0.6683, 0.1741, 0.5802], ["N", 0.8303, 0.5018, 0.5804], ["N", 0.0065, 0.8361, 0.5806], ["N", 0.002, 0.3416, 0.5798], ["Ga", 0.168, 0.6671, 0.5389], ["Ga", 0.3331, 0.9997, 0.5383], ["Ga", 0.1679, 0.1672, 0.538], ["Ga", 0.3332, 0.5002, 0.539], ["Ga", 0.4986, 0.8323, 0.5391], ["Ga", 0.5011, 0.3338, 0.5395], ["Ga", 0.6653, 0.665, 0.5388], ["Ga", 0.8327, 0.9996, 0.5376], ["Ga", 0.6664, 0.169, 0.5389], ["Ga", 0.8322, 0.4988, 0.5393], ["Ga", 0.0017, 0.8332, 0.5385], ["Ga", 0.0015, 0.3362, 0.5386], ["N", 0.0, 0.5, 0.5251], ["N", 0.1667, 0.8333, 0.5251], ["N", 0.0, 0.0, 0.5251], ["N", 0.1667, 0.3333, 0.5251], ["N", 0.3333, 0.6667, 0.5251], ["N", 0.3333, 0.1667, 0.5251], ["N", 0.5, 0.5, 0.5251], ["N", 0.6667, 0.8333, 0.5251], ["N", 0.5, 0.0, 0.5251], ["N", 0.6667, 0.3333, 0.5251], ["N", 0.8333, 0.6667, 0.5251], ["N", 0.8333, 0.1667, 0.5251], ["Ga", 0.0, 0.5, 0.4837], ["Ga", 0.1667, 0.8333, 0.4837], ["Ga", 0.0, 0.0, 0.4837], ["Ga", 0.1667, 0.3333, 0.4837], ["Ga", 0.3333, 0.6667, 0.4837], ["Ga", 0.3333, 0.1667, 0.4837], ["Ga", 0.5, 0.5, 0.4837], ["Ga", 0.6667, 0.8333, 0.4837], ["Ga", 0.5, 0.0, 0.4837], ["Ga", 0.6667, 0.3333, 0.4837], ["Ga", 0.8333, 0.6667, 0.4837], ["Ga", 0.8333, 0.1667, 0.4837], ["N", 0.1667, 0.6667, 0.4701], ["N", 0.3333, 1.0, 0.4701], ["N", 0.1667, 0.1667, 0.4701], ["N", 0.3333, 0.5, 0.4701], ["N", 0.5, 0.8333, 0.4701], ["N", 0.5, 0.3333, 0.4701], ["N", 0.6667, 0.6667, 0.4701], ["N", 0.8333, 1.0, 0.4701], ["N", 0.6667, 0.1667, 0.4701], ["N", 0.8333, 0.5, 0.4701], ["N", 0.0, 0.8333, 0.4701], ["N", 1.0, 0.3333, 0.4701], ["Ga", 0.1667, 0.6667, 0.4287], ["Ga", 0.3333, 1.0, 0.4287], ["Ga", 0.1667, 0.1667, 0.4287], ["Ga", 0.3333, 0.5, 0.4287], ["Ga", 0.5, 0.8333, 0.4287], ["Ga", 0.5, 0.3333, 0.4287], ["Ga", 0.6667, 0.6667, 0.4287], ["Ga", 0.8333, 1.0, 0.4287], ["Ga", 0.6667, 0.1667, 0.4287], ["Ga", 0.8333, 0.5, 0.4287], ["Ga", 0.0, 0.8333, 0.4287], ["Ga", 1.0, 0.3333, 0.4287], ["N", 0.0, 0.5, 0.4152], ["N", 0.1667, 0.8333, 0.4152], ["N", 0.0, 0.0, 0.4152], ["N", 0.1667, 0.3333, 0.4152], ["N", 0.3333, 0.6667, 0.4152], ["N", 0.3333, 0.1667, 0.4152], ["N", 0.5, 0.5, 0.4152], ["N", 0.6667, 0.8333, 0.4152], ["N", 0.5, 0.0, 0.4152], ["N", 0.6667, 0.3333, 0.4152], ["N", 0.8333, 0.6667, 0.4152], ["N", 0.8333, 0.1667, 0.4152], ["Ga", 0.0, 0.5, 0.3738], ["Ga", 0.1667, 0.8333, 0.3738], ["Ga", 0.0, 0.0, 0.3738], ["Ga", 0.1667, 0.3333, 0.3738], ["Ga", 0.3333, 0.6667, 0.3738], ["Ga", 0.3333, 0.1667, 0.3738], ["Ga", 0.5, 0.5, 0.3738], ["Ga", 0.6667, 0.8333, 0.3738], ["Ga", 0.5, 0.0, 0.3738], ["Ga", 0.6667, 0.3333, 0.3738], ["Ga", 0.8333, 0.6667, 0.3738], ["Ga", 0.8333, 0.1667, 0.3738], ["N", 0.1667, 0.6667, 0.3602], ["N", 0.3333, 1.0, 0.3602], ["N", 0.1667, 0.1667, 0.3602], ["N", 0.3333, 0.5, 0.3602], ["N", 0.5, 0.8333, 0.3602], ["N", 0.5, 0.3333, 0.3602], ["N", 0.6667, 0.6667, 0.3602], ["N", 0.8333, 1.0, 0.3602], ["N", 0.6667, 0.1667, 0.3602], ["N", 0.8333, 0.5, 0.3602], ["N", 0.0, 0.8333, 0.3602], ["N", 1.0, 0.3333, 0.3602], ["H", 0.3333, 1.0, 0.3387], ["H", 0.1667, 0.1667, 0.3387], ["H", 0.3333, 0.5, 0.3387], ["H", 0.5, 0.8333, 0.3387], ["H", 0.6667, 0.6667, 0.3387], ["H", 0.6667, 0.1667, 0.3387], ["H", 0.8333, 0.5, 0.3387], ["H", 0.0, 0.8333, 0.3387], ["H", 1.0, 0.3333, 0.3387], ["Ga", 0.0074, 0.511, 0.9955], ["Ga", 0.162, 0.8322, 0.9992], ["Ga", 0.9984, 0.9987, 0.9995], ["Ga", 0.1647, 0.3308, 0.007], ["Ga", 0.3334, 0.6589, 0.0008], ["Ga", 0.3394, 0.1698, 0.002], ["Ga", 0.4998, 0.4961, 0.9972], ["Ga", 0.6655, 0.8312, 0.0061], ["Ga", 0.498, 0.9953, 0.0015], ["Ga", 0.6663, 0.3308, 0.9989], ["Ga", 0.8283, 0.6707, 0.9961], ["Ga", 0.8296, 0.1685, 0.9972], ["N", 0.1707, 0.6696, 0.0132], ["N", 0.3302, 0.998, 0.0134], ["N", 0.167, 0.1645, 0.0142], ["N", 0.3352, 0.4925, 0.0147], ["N", 0.4976, 0.8273, 0.0153], ["N", 0.5036, 0.3364, 0.0145], ["N", 0.6605, 0.6617, 0.0136], ["N", 0.8322, 0.0027, 0.0127], ["N", 0.6667, 0.1645, 0.0141], ["N", 0.836, 0.5048, 0.0111], ["N", 0.9957, 0.8325, 0.0135], ["N", 0.9983, 0.3357, 0.012], ["Ga", 0.1663, 0.6669, 0.0542], ["Ga", 0.3322, 0.9989, 0.0547], ["Ga", 0.167, 0.1651, 0.0557], ["Ga", 0.3359, 0.5004, 0.0557], ["Ga", 0.4988, 0.8327, 0.056], ["Ga", 0.5015, 0.3347, 0.0549], ["Ga", 0.6661, 0.6639, 0.0549], ["Ga", 0.8345, 0.0022, 0.0549], ["Ga", 0.6669, 0.1672, 0.0546], ["Ga", 0.834, 0.5014, 0.0529], ["Ga", 0.9988, 0.8322, 0.0542], ["Ga", 0.9975, 0.3344, 0.0545], ["N", 0.0, 0.5, 0.0685], ["N", 0.1667, 0.8333, 0.0685], ["N", 0.0, 0.0, 0.0685], ["N", 0.1667, 0.3333, 0.0685], ["N", 0.3333, 0.6667, 0.0685], ["N", 0.3333, 0.1667, 0.0685], ["N", 0.5, 0.5, 0.0685], ["N", 0.6667, 0.8333, 0.0685], ["N", 0.5, 0.0, 0.0685], ["N", 0.6667, 0.3333, 0.0685], ["N", 0.8333, 0.6667, 0.0685], ["N", 0.8333, 0.1667, 0.0685], ["Ga", 0.0, 0.5, 0.1099], ["Ga", 0.1667, 0.8333, 0.1099], ["Ga", 0.0, 0.0, 0.1099], ["Ga", 0.1667, 0.3333, 0.1099], ["Ga", 0.3333, 0.6667, 0.1099], ["Ga", 0.3333, 0.1667, 0.1099], ["Ga", 0.5, 0.5, 0.1099], ["Ga", 0.6667, 0.8333, 0.1099], ["Ga", 0.5, 0.0, 0.1099], ["Ga", 0.6667, 0.3333, 0.1099], ["Ga", 0.8333, 0.6667, 0.1099], ["Ga", 0.8333, 0.1667, 0.1099], ["N", 0.1667, 0.6667, 0.1234], ["N", 0.3333, 1.0, 0.1234], ["N", 0.1667, 0.1667, 0.1234], ["N", 0.3333, 0.5, 0.1234], ["N", 0.5, 0.8333, 0.1234], ["N", 0.5, 0.3333, 0.1234], ["N", 0.6667, 0.6667, 0.1234], ["N", 0.8333, 1.0, 0.1234], ["N", 0.6667, 0.1667, 0.1234], ["N", 0.8333, 0.5, 0.1234], ["N", 0.0, 0.8333, 0.1234], ["N", 1.0, 0.3333, 0.1234], ["Ga", 0.1667, 0.6667, 0.1648], ["Ga", 0.3333, 1.0, 0.1648], ["Ga", 0.1667, 0.1667, 0.1648], ["Ga", 0.3333, 0.5, 0.1648], ["Ga", 0.5, 0.8333, 0.1648], ["Ga", 0.5, 0.3333, 0.1648], ["Ga", 0.6667, 0.6667, 0.1648], ["Ga", 0.8333, 1.0, 0.1648], ["Ga", 0.6667, 0.1667, 0.1648], ["Ga", 0.8333, 0.5, 0.1648], ["Ga", 0.0, 0.8333, 0.1648], ["Ga", 1.0, 0.3333, 0.1648], ["N", 0.0, 0.5, 0.1784], ["N", 0.1667, 0.8333, 0.1784], ["N", 0.0, 0.0, 0.1784], ["N", 0.1667, 0.3333, 0.1784], ["N", 0.3333, 0.6667, 0.1784], ["N", 0.3333, 0.1667, 0.1784], ["N", 0.5, 0.5, 0.1784], ["N", 0.6667, 0.8333, 0.1784], ["N", 0.5, 0.0, 0.1784], ["N", 0.6667, 0.3333, 0.1784], ["N", 0.8333, 0.6667, 0.1784], ["N", 0.8333, 0.1667, 0.1784], ["Ga", 0.0, 0.5, 0.2198], ["Ga", 0.1667, 0.8333, 0.2198], ["Ga", 0.0, 0.0, 0.2198], ["Ga", 0.1667, 0.3333, 0.2198], ["Ga", 0.3333, 0.6667, 0.2198], ["Ga", 0.3333, 0.1667, 0.2198], ["Ga", 0.5, 0.5, 0.2198], ["Ga", 0.6667, 0.8333, 0.2198], ["Ga", 0.5, 0.0, 0.2198], ["Ga", 0.6667, 0.3333, 0.2198], ["Ga", 0.8333, 0.6667, 0.2198], ["Ga", 0.8333, 0.1667, 0.2198], ["N", 0.1667, 0.6667, 0.2333], ["N", 0.3333, 1.0, 0.2333], ["N", 0.1667, 0.1667, 0.2333], ["N", 0.3333, 0.5, 0.2333], ["N", 0.5, 0.8333, 0.2333], ["N", 0.5, 0.3333, 0.2333], ["N", 0.6667, 0.6667, 0.2333], ["N", 0.8333, 1.0, 0.2333], ["N", 0.6667, 0.1667, 0.2333], ["N", 0.8333, 0.5, 0.2333], ["N", 0.0, 0.8333, 0.2333], ["N", 1.0, 0.3333, 0.2333], ["H", 0.3333, 1.0, 0.2549], ["H", 0.1667, 0.1667, 0.2549], ["H", 0.3333, 0.5, 0.2549], ["H", 0.5, 0.8333, 0.2549], ["H", 0.6667, 0.6667, 0.2549], ["H", 0.6667, 0.1667, 0.2549], ["H", 0.8333, 0.5, 0.2549], ["H", 0.0, 0.8333, 0.2549], ["H", 1.0, 0.3333, 0.2549], ["Mg", 0.8438, 0.373, 0.9422], ["N", 0.2545, 0.7363, 0.9218], ["O", 0.1887, 0.4701, 0.8956], ["O", 0.3906, 0.0249, 0.6787], ["Si", 0.0947, 0.5934, 0.7932], ["Mg", 0.1848, 0.69, 0.6542], ["O", 0.0264, 0.9823, 0.857], ["O", 0.4772, 0.2576, 0.7855], ["Mg", 0.329, 0.6611, 0.8886], ["O", 0.2671, 0.0112, 0.8756], ["Mg", 0.0676, 0.0828, 0.8191], ["O", 0.4052, 0.5111, 0.8513], ["Mg", 0.772, 0.1931, 0.8829], ["O", 0.6827, 0.8843, 0.8689], ["O", 0.0801, 0.8499, 0.6913], ["O", 0.7696, 0.346, 0.904], ["Si", 0.8384, 0.0686, 0.7875], ["O", 0.989, 0.5563, 0.7185], ["O", 0.835, 0.8481, 0.6775], ["O", 0.8268, 0.1839, 0.958], ["Mg", 0.0311, 0.7394, 0.7324], ["Si", 0.5109, 0.3221, 0.9477], ["Mg", 0.5543, 0.9506, 0.8525], ["Mg", 0.8284, 0.8281, 0.8677], ["Si", 0.5311, 0.0889, 0.7044], ["O", 0.2517, 0.3575, 0.7544], ["Si", 0.337, 0.3382, 0.8515], ["N", 0.777, 0.4287, 0.7997], ["O", 0.4791, 0.2891, 0.9148], ["O", 0.2211, 0.5481, 0.7314], ["O", 0.5243, 0.4748, 0.958], ["O", 0.4999, 0.96, 0.9647], ["O", 0.7797, 0.9082, 0.9214], ["N", 0.6681, 0.236, 0.689], ["O", 0.3237, 0.6407, 0.6354], ["Mg", 0.2488, 0.0156, 0.7113], ["O", 0.7618, 0.3103, 0.7521], ["O", 0.3568, 0.6208, 0.9649], ["Mg", 0.3979, 0.0711, 0.7655], ["O", 0.0867, 0.4897, 0.6761], ["Si", 0.3849, 0.8451, 0.7967], ["O", 0.8748, 0.7829, 0.7254], ["O", 0.2387, 0.8677, 0.6331], ["N", 0.5934, 0.0112, 0.9054], ["N", 0.032, 0.4328, 0.7776], ["Si", 0.8468, 0.34, 0.782], ["Mg", 0.5875, 0.2671, 0.8225], ["O", 0.6177, 0.1582, 0.8532], ["N", 0.2759, 0.9085, 0.8059], ["Si", 0.1325, 0.5742, 0.7059], ["Si", 0.9809, 0.1623, 0.6424], ["Mg", 0.3622, 0.9244, 0.8991], ["O", 0.4751, 0.5564, 0.7896], ["O", 0.4486, 0.1343, 0.7264], ["N", 0.0331, 0.529, 0.9558], ["O", 0.5791, 0.5248, 0.7414], ["O", 0.8042, 0.1894, 0.7981], ["Mg", 0.8579, 0.5574, 0.6504], ["O", 0.4945, 0.8346, 0.8181], ["Si", 0.0651, 0.2122, 0.7025], ["Si", 0.3677, 0.0159, 0.6449], ["N", 0.6868, 0.3596, 0.6384], ["Mg", 0.4106, 0.6312, 0.8198], ["N", 0.0081, 0.2883, 0.7256], ["N", 0.563, 0.9585, 0.7133], ["O", 0.2246, 0.3242, 0.688], ["Si", 0.1404, 0.8714, 0.783], ["O", 0.9529, 0.1611, 0.6753], ["Mg", 0.6529, 0.6625, 0.9301], ["Mg", 0.6276, 0.1158, 0.9428], ["Mg", 0.8349, 0.5469, 0.8942], ["O", 0.9536, 0.2065, 0.8944], ["O", 0.5139, 0.035, 0.6314], ["Mg", 0.8536, 0.3369, 0.7159], ["O", 0.4983, 0.6205, 0.6916], ["N", 0.0642, 0.0634, 0.7118], ["O", 0.4761, 0.3335, 0.6827], ["Mg", 0.2099, 0.4489, 0.6566], ["Si", 0.1512, 0.0605, 0.8805], ["N", 0.8002, 0.6866, 0.8291], ["Mg", 0.6996, 0.1827, 0.6496], ["Si", 0.6299, 0.3596, 0.6739], ["N", 0.1397, 0.2809, 0.6315], ["O", 0.1193, 0.817, 0.9611], ["O", 0.0694, 0.6993, 0.7729], ["O", 0.2651, 0.662, 0.7974], ["Si", 0.8457, 0.554, 0.8259], ["O", 0.2522, 0.2657, 0.8221], ["N", 0.186, 0.9504, 0.7514], ["O", 0.8429, 0.1617, 0.629], ["Si", 0.8415, 0.8089, 0.8031], ["Mg", 0.9202, 0.1011, 0.9342], ["Mg", 0.4285, 0.738, 0.7103], ["O", 0.2562, 0.7266, 0.6945], ["O", 0.7389, 0.7315, 0.7761], ["Mg", 0.5024, 0.653, 0.6512], ["Mg", 0.3571, 0.3447, 0.7865], ["Mg", 0.6928, 0.6459, 0.7062], ["O", 0.0045, 0.1391, 0.7823], ["O", 0.8004, 0.7171, 0.9607], ["Mg", 0.5791, 0.2723, 0.8825], ["N", 0.4691, 0.9318, 0.7681], ["O", 0.4861, 0.334, 0.852], ["Mg", 0.3368, 0.2953, 0.6537], ["Mg", 0.6404, 0.3877, 0.7633], ["O", 0.1398, 0.2894, 0.9331], ["O", 0.7409, 0.5213, 0.6841], ["O", 0.7495, 0.9995, 0.7589], ["O", 0.5186, 0.732, 0.913], ["Si", 0.1256, 0.3941, 0.7498], ["O", 0.9538, 0.9975, 0.6317], ["Si", 0.5816, 0.6421, 0.7643], ["N", 0.6452, 0.3034, 0.9599], ["O", 0.7228, 0.6443, 0.8917], ["Mg", 0.1938, 0.1494, 0.9413], ["O", 0.3358, 0.1375, 0.6326], ["O", 0.0191, 0.5895, 0.629], ["O", 0.6754, 0.8174, 0.6328], ["O", 0.4548, 0.4771, 0.633], ["O", 0.0208, 0.6066, 0.8235], ["N", 0.2178, 0.2437, 0.8783], ["O", 0.0883, 0.0137, 0.912], ["Mg", 0.2291, 0.8666, 0.8467], ["Mg", 0.0484, 0.0264, 0.7556], ["O", 0.3544, 0.8166, 0.865], ["Si", 0.8263, 0.8419, 0.6438], ["O", 0.5459, 0.7498, 0.7463], ["Mg", 0.3999, 0.4268, 0.7123], ["Mg", 0.6223, 0.5471, 0.8568], ["Mg", 0.9675, 0.8495, 0.9386], ["Si", 0.9678, 0.8954, 0.7009], ["Si", 0.1027, 0.6924, 0.938], ["Si", 0.5878, 0.9258, 0.7475], ["Si", 0.1232, 0.3038, 0.898], ["Mg", 0.4296, 0.7915, 0.9434], ["O", 0.0152, 0.0293, 0.9619], ["O", 0.7749, 0.474, 0.8554], ["O", 0.9827, 0.6907, 0.917], ["N", 0.0134, 0.9002, 0.7954], ["O", 0.847, 0.7171, 0.6313], ["O", 0.8109, 0.9432, 0.811], ["Mg", 0.197, 0.5065, 0.9389], ["O", 0.3581, 0.2018, 0.9633], ["Si", 0.6464, 0.8906, 0.9025]]}, "definitions": "The barrier for holes is the channel's valence edge less the insulator's, and that for electrons is the insulator's conduction edge less the channel's. By our own rule, the glass's valence edge passes over one filled level for every 20 anions, which in oxides usually puts it 0.2 to 0.7 eV under the highest, and with nitrogen can put it further. Its conduction edge passes over up to as many empty levels that are spread over fewer than ten atoms.", "run_times": ["r²SCAN and HSE06 on the channel's crystal (4 atoms): 11 s on 16 vCPUs (Intel Xeon).", "melt, quench and vibrations of the glass with PET-MAD, 6 runs (125 atoms): 2,626 to 3,524 s each on 4 vCPUs (AMD EPYC).", "r²SCAN relaxation of the glass in the DFT code, 6 runs (125 atoms): 134 to 455 s each on 16 vCPUs (AMD EPYC, Intel Xeon).", "levels of the glass in the DFT code, once with HSE06 and twice with dielectric-dependent PBE0, 6 runs (125 atoms): 234 to 472 s each on 16 vCPUs (AMD EPYC, Intel Xeon).", "melt and quench of the insulator on the channel with PET-MAD, 10 runs (312 atoms): 884 to 1,759 s each on 16 vCPUs (AMD EPYC, Intel Xeon).", "r²SCAN relaxation of the stack in the DFT code, 10 runs (402 atoms): 502 to 1,183 s each on 16 vCPUs (AMD EPYC, Intel Xeon)."]}